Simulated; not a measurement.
{"formula": "Y3IrGa3Ge2", "space_group": "P-62m", "property": "electric field gradients and quadrupole couplings", "method": {"name": "r²SCAN", "program": "dft", "known_error": "These runs use's own PAW data, which differ from the ground state's."}, "notes": ["The gradients are for atoms at rest. Vzz is the tensor's principal value of largest size. A coupling is the size of eQVzz/h, for the isotope's tabulated quadrupole moment Q (Stone, IAEA, INDC(NDS)-0833, 2021).", "Spin–orbit coupling is left out, which can move the gradients at and beside Ir. In our tests it moved some heavy elements' by next to nothing, and Bi's in Bi₂Se₃ by over half."], "caution": "Some of these results are doubtful; see the notes after them.", "values": {"sites": {"Y": {"Vzz_1e21_V_per_m2": 2.47, "asymmetry": 0.23}, "Ir": {"Vzz_1e21_V_per_m2": 5.3, "asymmetry": 0.0, "Vzz_axis": "along c", "isotope": "191Ir", "quadrupole_coupling_size_MHz": 105, "highest_NQR_line_MHz": 52.3}, "Ga": {"Vzz_1e21_V_per_m2": -10.4, "asymmetry": 0.3, "isotope": "69Ga", "quadrupole_coupling_size_MHz": 42.9, "highest_NQR_line_MHz": 21.8}, "Ge": {"Vzz_1e21_V_per_m2": -11.7, "asymmetry": 0.0, "isotope": "73Ge", "quadrupole_coupling_size_MHz": 55.3, "highest_NQR_line_MHz": 9.21}}}, "structure": {"cell": {"a": 6.967, "c": 4.197}, "sites": [["Y", "3f", 0.4113, 0, 0], ["Ir", "1a", 0, 0, 0], ["Ga", "3g", 0.7697, 0, 0.5], ["Ge", "2d", "1/3", "2/3", 0.5]], "relaxed_in": "r²SCAN", "starting_structure": "a calculated one from the Alexandria database"}, "ground_state": {"method": "r²SCAN", "program": "dft", "energy_above_hull_meV_per_atom": 0, "magnetic_order": "none"}, "notes_on_the_results": {"notes": ["By Löwdin's projections in the DFT code, Ir's d orbitals hold 8.04 electrons, and dxy + dx²−y² − (dxz + dyz)/2 − dz² is +0.19, with z along the axis of Vzz. These counts move charge from anions to cations, so they compare only between sites with like neighbours, and to about 0.03 electron. A positive imbalance makes Vzz more positive, but uneven p orbitals, which aren't counted, often outweigh it.", "The gradient at Ir is less sure than the known error says.", "At Y, Ga and Ge, a coarser mesh of k-points may change the gradient by up to a quarter, or by 0.04 × 10²¹ V/m² where it is small."]}, "run_times": {"this_property": ["r²SCAN single point with electric field gradients (9 atoms, 2,880 k-points): 2.2 min on 4 vCPUs (Intel Xeon).", "r²SCAN single point with electric field gradients on a coarser k-mesh as a check (9 atoms, 1,215 k-points): 28 s on 4 vCPUs (Intel Xeon).", "r²SCAN single point (9 atoms, 588 k-points): 33 s on 4 vCPUs (AMD EPYC).", "Together these used 13 vCPU-minutes."]}}